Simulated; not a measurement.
{"formula": "Ba2AlRuO6", "space_group": "Fm-3m", "property": "phonon spectrum", "method": {"name": "harmonic phonons by finite displacements in r²SCAN", "program": "The DFT code for the forces and phonopy 4.13 for the interpolation, with our own scripts for the force constants and sums", "known_error": "In our tests of r²SCAN on magnetic insulators, mostly with a U, the highest optical frequency at Γ, without any longitudinal shift, was typically 1% from the measured one and at worst 35% (17 crystals), and the entropy, which lacks the spins' part, up to 22% too low (4)."}, "notes": ["The force constants are from frozen waves at 4 distinct wavevectors, on a superlattice that is at least 11 Å across.", "Its magnetic state has less symmetry than its space group, as has any distortion that comes with it, which can split modes, and where it makes two kinds of one named point, the softer is listed.", "The LO–TO splitting is from Born charges and ε∞ found by perturbation theory with PBEsol+U, on the crystal as relaxed in PBEsol+U, with a U of 3.5 eV on Ru, so the longitudinal modes and the highest frequency are less sure than the rest.", "The sums over the modes are given whether or not the crystal survives to each temperature, and leave out anharmonicity, thermal expansion and the spins' part.", "An instability between the calculated wavevectors could be missed, as could a weak one to a uniform strain.", "The Debye temperature is that of a Debye spectrum with the same mean frequency, and can lie far from the usual one, which rests on the sound waves.", "The dispersion's lines are in the reciprocal axes of the conventional cell, and run from Γ up to the wave that doubles the primitive cell. A point with * is interpolated, which is least sure for the lowest branches, and can make a real mode imaginary. At ζ = 0 the longitudinal modes have their shift for that direction. The moments make some equivalent directions unlike. Each line is only one of those, and its indices don't say which.", "The remaining notes are on the crystal's structure and ground state.", "r²SCAN can choose the wrong magnetic order, or give one to a crystal that really has none."], "caution": "The crystal's structure or ground state is in some doubt; see the notes after the results.", "values": {"has_imaginary_modes": false, "highest_frequency_cm-1": 727, "optical_frequencies_at_gamma_cm-1": [142, 142, 142, 179, 179, 179, 209, 212, 212, 265, 265, 286, 324, 324, 330, 373, 373, 378, 415, 415, 415, 431, 445, 538, 538, 539, 723], "frequencies_at_zone_boundary_cm-1": {"L": [105, 106, 115, 115, 124, 132, 190, 192, 234, 256, 257, 268, 291, 319, 320, 330, 343, 349, 377, 379, 382, 382, 398, 400, 460, 487, 545, 550, 675, 707], "X": [116, 116, 118, 120, 121, 165, 184, 186, 208, 233, 273, 278, 297, 319, 322, 333, 334, 353, 355, 358, 399, 400, 402, 460, 464, 530, 531, 567, 624, 693]}, "dispersion_cm-1": {"(ζ, 0, 0)": {"ζ = 0": [0, 0, 0, 142, 142, 142, 179, 179, 184, 209, 212, 212, 265, 286, 324, 324, 330, 364, 373, 378, 415, 415, 415, 431, 445, 473, 538, 539, 619, 723], "ζ = 1/2*": [82, 83, 120, 131, 131, 132, 181, 182, 211, 223, 252, 256, 277, 294, 308, 331, 335, 341, 364, 367, 399, 413, 413, 440, 452, 509, 534, 536, 640, 713], "ζ = 1": [116, 116, 118, 120, 121, 165, 184, 186, 208, 233, 273, 278, 297, 319, 322, 333, 334, 353, 355, 358, 399, 400, 402, 460, 464, 530, 531, 567, 624, 693]}, "(ζ, ζ, 0)": {"ζ = 0": [0, 0, 0, 142, 142, 142, 179, 179, 184, 209, 212, 212, 265, 286, 324, 324, 330, 364, 373, 378, 415, 415, 415, 431, 445, 473, 538, 539, 619, 723], "ζ = 1/2*": [85, 103, 118, 129, 132, 141, 188, 194, 220, 251, 260, 261, 295, 300, 303, 311, 342, 360, 363, 371, 382, 399, 404, 442, 446, 498, 542, 550, 661, 698], "ζ = 1": [117, 117, 117, 119, 119, 165, 183, 183, 205, 231, 278, 278, 289, 316, 316, 333, 333, 355, 355, 362, 395, 395, 409, 449, 464, 531, 531, 566, 617, 692]}, "(ζ, ζ, ζ)": {"ζ = 0": [0, 0, 0, 142, 142, 142, 179, 179, 185, 209, 212, 212, 265, 279, 324, 324, 330, 367, 373, 378, 415, 415, 415, 431, 445, 473, 538, 539, 622, 723], "ζ = 1/4*": [62, 65, 116, 132, 133, 135, 184, 185, 190, 233, 236, 237, 284, 295, 314, 342, 344, 350, 364, 367, 410, 412, 413, 421, 438, 481, 542, 545, 643, 721], "ζ = 1/2": [105, 106, 115, 115, 124, 132, 190, 192, 234, 256, 257, 268, 291, 319, 320, 330, 343, 349, 377, 379, 382, 382, 398, 400, 460, 487, 545, 550, 675, 707]}}, "density_of_states": {"bin_width_cm-1": 40, "percent_of_modes": [0, 1, 9, 10, 6, 6, 7, 11, 11, 11, 8, 4, 3, 7, 0, 1, 3, 3, 0]}, "mean_frequency_cm-1": 326, "mean_frequency_by_element_cm-1": {"Ba": 131, "Al": 315, "Ru": 264, "O": 402}, "debye_temperature_of_the_mean_frequency_K": 625, "widest_gap_cm-1": 50, "branch_groups": [{"branches": 6, "range_cm-1": [0, 165], "kinetic_energy_percent": {"Ba": 89}}, {"branches": 19, "range_cm-1": [179, 464], "kinetic_energy_percent": {"O": 70, "Al": 14, "Ru": 13}}, {"branches": 3, "range_cm-1": [473, 567], "kinetic_energy_percent": {"O": 85}}, {"branches": 1, "range_cm-1": [617, 675], "kinetic_energy_percent": {"O": 95}}, {"branches": 1, "range_cm-1": [685, 727], "kinetic_energy_percent": {"O": 96}}], "zero_point_energy_meV_per_atom": 60.6, "vibrational_free_energy_meV_per_atom": {"50 K": 60, "100 K": 59, "200 K": 50, "298 K": 34, "600 K": -55, "1000 K": -229}, "vibrational_entropy_J_per_K_mol_atoms": {"50 K": 1.0, "100 K": 4.3, "200 K": 12.7, "298 K": 19.9, "600 K": 35.3, "1000 K": 47.6}, "isochoric_heat_capacity_J_per_K_mol_atoms": {"50 K": 2.5, "100 K": 7.9, "200 K": 16.1, "298 K": 20.0, "600 K": 23.5, "1000 K": 24.4}, "isochoric_specific_heat_at_298_K_J_per_g_K": 0.4, "mean_on_site_force_constant_N_per_m": {"Ba": 157, "Al": 171, "Ru": 510, "O": 170}, "rms_displacement_along_one_axis_at_298_K_Å": {"Ba": 0.063, "Al": 0.067, "Ru": 0.048, "O": 0.072}, "rms_displacement_along_one_axis_at_0_K_Å": {"Ba": 0.032, "Al": 0.047, "Ru": 0.028, "O": 0.055}}, "structure": {"cell": {"a": 7.894}, "sites": [["Ba", "8c", 0.25, 0.25, 0.25], ["Al", "4a", 0, 0, 0], ["Ru", "4b", 0.5, 0.5, 0.5], ["O", "24e", 0.2485, 0, 0]], "relaxed_in": "r²SCAN", "starting_structure": "a calculated one from the Alexandria database"}, "ground_state": {"method": "r²SCAN", "program": "dft", "energy_above_hull_meV_per_atom": 28, "magnetic_order": "antiferromagnetic"}, "notes_on_the_results": {"notes": ["The optical frequencies at Γ are without the shift of the longitudinal modes, which takes none above the highest.", "The zone's boundary is listed only where a wave doubles the cell. The softest mode there has 74% of its kinetic energy on Ba and 16% on Ru, and moves the atoms mostly across the wavevector. Ba moves furthest.", "The forces are those of its calculated antiferromagnetic order at 0 K.", "The remaining notes are on the crystal's structure and ground state.", "The crystal lies 28 meV per atom above another structure of this formula, one from our own calculations in space group P-3m1.", "Without a U, the gap in r²SCAN of a compound with moments on an open d shell can be several times too narrow.", "The ground state leaves out spin–orbit coupling, which is strong on Ru, and can change or remove the moments, and with them the order and any gap."]}, "run_times": {"this_property": ["r²SCAN single point, 30 runs (spin-polarised): from 17 s (20 atoms, 256 k-points) to 77 s (40 atoms, 128 k-points) on 16 vCPUs (AMD EPYC), summing to 24 min.", "PBEsol+U single point, 3 runs (20 atoms, spin-polarised): from 8 s (36 k-points) to 25 s (256 k-points) on 4 vCPUs (AMD EPYC), summing to 52 s.", "PBEsol+U relaxation (20 atoms, 72 k-points, spin-polarised, 5 steps): 7 s on 16 vCPUs (AMD EPYC).", "PBEsol+U single point with band energies, 2 runs (20 atoms, 150 k-points, spin-polarised): 12 s (bands at 19 k-points) and 17 s (bands at 80 k-points) on 16 vCPUs (AMD EPYC).", "PBEsol+U single point with band energies (20 atoms, 150 k-points, bands at 6 k-points, spin-polarised): 19 s on 4 vCPUs (AMD EPYC).", "PBEsol+U DFPT permittivity and Born charges with their ground state (20 atoms, 96 k-points, further k-points of its own for the field's response, spin-polarised): 44 s on 16 vCPUs (AMD EPYC).", "phonopy, phonon spectrum and thermal properties from given force constants (10 atoms): 3 s on 4 vCPUs (AMD EPYC).", "phonopy, phonon density of states from given force constants (10 atoms): 2 s on 4 vCPUs (AMD EPYC).", "phonopy, phonon dispersion from given force constants (10 atoms): 2 s on 4 vCPUs (AMD EPYC).", "Together these used 6.8 vCPU-hours."]}}